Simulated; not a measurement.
{"formula": "ScNbIr2Sb2", "space_group": "Pmn2_1", "property": "dielectric response", "method": {"name": "r²SCAN perturbation theory, at 0 K", "program": "dft"}, "notes": ["In our tests on crystals that have gaps under 1.5 eV and no Pb or Bi, the electronic permittivity was up to 40% off.", "The indices and the reflectance, at normal incidence, hold well below the gap and above the vibrations, and the polarisability is by Clausius and Mossotti's relation. A single permittivity is a mean over directions, and the single index and the reflectance follow from the mean electronic permittivity. The principal indices are listed lowest first, and the birefringence is their spread.", "Tensors have x along a and y in the plane of a and b, and a Born tensor is that of the atom at its site's listed position, with a row for each direction of the field. An element's sites are numbered in the structure's order.", "The listed frequencies are harmonic, at Γ and transverse, with each degenerate set given once. Stability away from Γ wasn't calculated.", "The static permittivity is for a cell that keeps its shape, so it leaves out any part from a piezoelectric strain.", "The values leave out spin–orbit coupling."], "caution": "Some of these results are doubtful; see the notes after them.", "structure": {"cell": {"a": 4.424, "b": 8.835, "c": 6.245}, "sites": [["Sc", "2a", 0, 0.1246, 0], ["Nb", "2a", 0, 0.6238, 0.0133], ["Ir", "2a", 0, 0.3851, 0.2717], ["Ir", "2a", 0, 0.8622, 0.2421], ["Sb", "2a", 0, 0.1197, 0.4971], ["Sb", "2a", 0, 0.6308, 0.5179]], "relaxed_in": "r²SCAN", "starting_structure": "a calculated one from the Open Quantum Materials Database"}, "values": {"static_permittivity": 22.9, "electronic_permittivity": 15.9, "ionic_permittivity": 6.98, "refractive_index": 3.99, "principal_refractive_indices": [3.984, 3.993, 4.004], "birefringence": 0.019, "reflectance_below_the_gap": 0.359, "electronic_polarisability_Å3_per_formula_unit": 24.3, "static_permittivity_tensor": [[22.8, 0, 0], [0, 23.2, 0], [0, 0, 22.8]], "electronic_permittivity_tensor": [[16.0, 0, 0], [0, 15.9, 0], [0, 0, 15.9]], "born_charges_e": [{"site": "Sc", "mean": 2.61, "tensor": [[2.44, 0, 0], [0, 2.93, -0.2], [0, 0.02, 2.46]]}, {"site": "Nb", "mean": 3.43, "tensor": [[3.73, 0, 0], [0, 3.0, 0.09], [0, -0.02, 3.54]]}, {"site": "Ir1", "mean": -5.47, "tensor": [[-5.69, 0, 0], [0, -5.01, 0.73], [0, 0.38, -5.71]]}, {"site": "Ir2", "mean": -5.04, "tensor": [[-4.82, 0, 0], [0, -5.49, -0.69], [0, -0.47, -4.81]]}, {"site": "Sb1", "mean": 2.15, "tensor": [[2.35, 0, 0], [0, 2.25, 0.07], [0, -0.04, 1.85]]}, {"site": "Sb2", "mean": 2.32, "tensor": [[1.98, 0, 0], [0, 2.31, -0.13], [0, -0.08, 2.67]]}], "infrared_active_frequencies_cm-1": [87, 95, 97, 109, 126, 127, 134, 152, 152, 160, 163, 165, 172, 177, 183, 186, 186, 196, 212, 223, 239, 239, 248, 252, 256, 260, 274], "permittivity_that_each_adds": [0.01, 0.16, 0.01, 0.0, 0.08, 0.02, 0.04, 0.02, 0.14, 0.13, 0.12, 0.05, 0.66, 0.33, 0.73, 0.78, 0.38, 1.14, 0.73, 0.9, 0.16, 0.06, 0.26, 0.02, 0.04, 0.0, 0.01], "other_optical_frequencies_cm-1": [85, 107, 151, 173, 207, 258], "highest_polar_longitudinal_frequency_cm-1": 275}, "ground_state": {"method": "r²SCAN", "program": "dft", "energy_above_hull_meV_per_atom": 0, "magnetic_order": "none"}, "notes_on_the_results": {"notes": ["The k-mesh may be coarse for the vibrations. It wasn't refined further, since a small error in their forces would change the static permittivity by under 4%.", "The least direct gap is only 1.01 eV in r²SCAN, whose gaps are usually too narrow, so the electronic permittivity and the figures that grow with it may be too large. In our tests r²SCAN's ε∞ was 7% above measurement in GaAs, but 29% in Cu₂O, whose band edge has d states.", "Of the 6.98 that the ions add to the mean permittivity, 1.14 comes from the vibration at 196 cm⁻¹ (kinetic energy 63% Nb and 31% Ir), 0.90 from that at 223 cm⁻¹ (48% Nb, 28% Sc, 15% Ir and 10% Sb) and 0.78 from that at 186 cm⁻¹ (56% Sb and 42% Ir). The lowest vibration that adds 0.1 or more is at 95 cm⁻¹ (53% Ir and 34% Sb), and adds 0.16. The polar vibrations' mean frequency, weighted by what each adds and taken over inverse squares, is 183 cm⁻¹.", "The lowest optical vibration's kinetic energy is 70% Ir and 25% Sb, and the highest one's 69% Sc, 17% Sb and 12% Nb.", "The remaining notes are on the crystal's structure and ground state.", "Without spin–orbit coupling, a narrow gap in r²SCAN of a compound of Sb, Te, Hg or Tl can be too wide as well as too narrow."], "on_the_method": {"known_error": "In our tests against measurements, in r²SCAN, electronic permittivities over 5, in transition metals' compounds, were typically 16% too high (12 crystals), and static ones from 20 to 40 were 16% off (20, mostly measured at room temperature)."}}, "run_times": {"this_property": ["r²SCAN DFPT Γ-point phonons, permittivity and Born charges with their ground state (12 atoms, 96 k-points, further k-points of its own for the field's response): 2.9 min on 16 vCPUs (Intel Xeon)."]}}